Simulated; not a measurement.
{"formula": "BiCuPdS3", "space_group": "P2_12_12_1", "property": "Bader charges", "method": {"name": "r²SCAN, with Bader's analysis of the density", "program": "our DFT code", "known_error": "In our tests on over 100 crystals, our DFT code's and VASP's mean charges of an element differed by 0.01 e in the median, and by about 0.3 e at most, in perchlorates, where our DFT code's match a calculation with all the electrons."}, "notes": ["Sites are numbered by element in the order of the structure's list, and are given only where an element's atoms differ by 0.05 e or more.", "A Bader charge is not an oxidation state: in a salt it's usually smaller, and in an alloy it also counts how the atoms share the space.", "Our own script averages the atoms' charges, and gives any maximum of the density on a bond between two like atoms of a non-metal or metalloid to those atoms.", "The values leave out spin–orbit coupling.", "The remaining notes are on the crystal's structure and ground state.", "r²SCAN puts Cu's and Ag's filled d levels too high, so such a compound's gap is typically 0.6 to 1.1 eV too narrow, and can close."], "caution": "The crystal's structure or ground state is in some doubt; see the notes after the results.", "structure": {"cell": {"a": 4.981, "b": 7.69, "c": 12.779}, "sites": [["Bi", "4a", 0.0724, 0.1201, 0.128], ["Cu", "4a", 0.0239, 0.1192, 0.4371], ["Pd", "4a", 0.0046, 0.6311, 0.7507], ["S", "4a", 0.2279, 0.6342, 0.9148], ["S", "4a", 0.2292, 0.1261, 0.9114], ["S", "4a", 0.2433, 0.3801, 0.7039]], "relaxed_in": "r²SCAN", "starting_structure": "a calculated one from the Open Quantum Materials Database"}, "values": {"mean_charges_e": {"Bi": 1.23, "Cu": 0.57, "Pd": 0.29, "S": -0.69}, "charges_of_unlike_sites_e": {"S1": -0.71, "S2": -0.75, "S3": -0.62}, "mean_basin_volumes_Å3": {"Bi": 23.9, "Cu": 13.3, "Pd": 18.1, "S": 22.4}}, "ground_state": {"method": "r²SCAN", "program": "our DFT code", "energy_above_hull_meV_per_atom": 0, "magnetic_order": "none"}, "notes_on_the_results": {"notes": ["The remaining notes are on the crystal's structure and ground state.", "The ground state's band edges weren't searched for again with spin–orbit coupling, so its gap with that may be too wide."]}, "run_times": {"this_property": ["Our DFT code, r²SCAN single point with Bader charges (24 atoms, 96 k-points): 32 s on 16 vCPUs (AMD EPYC)."]}}